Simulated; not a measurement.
{"material": "amorphous Al₀.₆Sc₀.₄O₁.₅ on GaN", "family": "amorphous insulators on GaN and silicon carbide", "design": {"channel": "GaN", "host": "Al", "guest": "Sc", "share": 0.4, "nitrogen": 0}, "what": "one cell of amorphous Al₀.₆Sc₀.₄O₁.₅", "formula": "Al29Sc19O72", "method": "Quenched from the melt with the learned potential PET-MAD, which also gave the vibrations, and relaxed with its cell in r²SCAN (our DFT code). The gap with vibrations is from one snapshot, so its difference from the gap at rest is noisy. A gap is at Γ. It passes over one filled level for every 20 anions, and up to as many empty ones that are spread over fewer than ten atoms. The number of empty levels that are passed over is 1 in r²SCAN, 0 in HSE06, and in dielectric-dependent PBE0 0 at rest and 0 in the snapshot. So those four gaps may not all end on the same level. With no empty level passed over in each, and the same filled ones, the gaps would be 4.62, 5.82, 7.13 and 6.73 eV. Our DFT code is version 0.2.0, and VASP is version 6.6.1, in our patched build r10. PET-MAD gives forces in two ways, as the gradient of its energy and by a quicker direct prediction, which needn't agree with it. This cell was quenched with the gradient, and the glasses in the method's own check against measurements with the direct forces. The optical permittivity is from r²SCAN in VASP.", "check_against_measurements": {"summary": "Barriers for holes were compared with 18 photoemission values from three groups, mostly of simple oxides on GaN. A change of insulator within one group's values was 0.63 eV off, against 1.03 eV for predicting no change, but among the metal oxides alone it was hardly better than predicting no change. Barriers for electrons failed the same check (1.6 eV off, no better than no change), and oxynitrides, the interface's own dipole and the other properties are unchecked.", "properties": {"barrier for holes": {"bar": "missed, with an error in a change of 0.63 eV, where 0.5 was allowed and predicting no change gives 1.03", "least_change_taken_as_resolved": "0.65 eV"}}, "failed": {"barrier for electrons": "an error in a change of 1.63 eV, against a bar of 0.50 and 1.60 for predicting no change"}}, "known_limit": "Against 12 measured cases on GaN and SiC, ten of this method's conduction edges were within about 0.8 eV, as often high as low. MgO's was about 3 eV too low, and that of an oxide of Al and Ti 1.5 eV too high. So a change in the barrier for electrons between insulators was no better than predicting none.", "caveats": ["By our own rule, a cell is partly crystallised if its cations' strongest Bragg peak is over half a perfect crystal's. Glassy ones have 0.15 to 0.4 of it, and some lie between.", "The hybrid's gaps of these glasses can miss those of real films by about 2 eV either way. Silica's is 9.9 eV against a measured 8.9 (Afanas'ev and Stesmans, 2000), and MgO's barriers on GaN are 2.3 eV for holes and 0.1 for electrons, against a measured 1.2 and 2.8 (Supardan and colleagues, 2019)."], "quench_ps": 14.1, "partly_crystallised": false, "density_g_cm3": 3.203, "optical_permittivity_zz": 3.247, "gap_ev": {"r2scan": 4.692, "hse06": 5.816, "dielectric_dependent_pbe0": 7.13, "dielectric_dependent_pbe0_with_vibrations": 6.726}, "cations": {"Al": {"anions_around": 4.276, "median_bond_angstrom": 1.789}, "Sc": {"anions_around": 6.053, "median_bond_angstrom": 2.127}}, "largest_force_left_ev_angstrom": 0.026, "structure_from_learned_potential": {"lattice_angstrom": [[11.337, 0.0, 0.0], [0.0, 11.337, 0.0], [0.0, 0.0, 11.337]], "sites_fractional": [["O", 0.5771, 0.1725, 0.1071], ["O", 0.4619, 0.6179, 0.878], ["O", 0.8882, 0.6617, 0.1873], ["O", 0.1128, 0.3057, 0.9854], ["O", 0.2076, 0.5456, 0.0325], ["O", 0.3693, 0.7134, 0.0636], ["O", 0.5852, 0.8332, 0.0551], ["Sc", 0.1606, 0.9127, 0.1801], ["Sc", 0.6517, 0.2247, 0.6627], ["O", 0.8041, 0.5825, 0.8386], ["O", 0.6925, 0.2714, 0.2929], ["O", 0.72, 0.3294, 0.5243], ["O", 0.3351, 0.3195, 0.4587], ["O", 0.063, 0.4927, 0.8296], ["Al", 0.1986, 0.7438, 0.6781], ["O", 0.3548, 0.7503, 0.6509], ["Al", 0.5744, 0.9763, 0.5138], ["Al", 0.6786, 0.8097, 0.6585], ["Sc", 0.1278, 0.058, 0.7274], ["Sc", 0.3844, 0.9244, 0.6838], ["O", 0.8109, 0.0628, 0.3694], ["Sc", 0.2024, 0.4357, 0.3351], ["Sc", 0.0793, 0.8836, 0.9038], ["Al", 0.8885, 0.9799, 0.6677], ["Sc", 0.7313, 0.4159, 0.8878], ["Sc", 0.6492, 0.5046, 0.5789], ["Al", 0.8342, 0.9586, 0.08], ["O", 0.8223, 0.7909, 0.0163], ["O", 0.4221, 0.6995, 0.4299], ["Al", 0.1569, 0.4079, 0.0877], ["Al", 0.3338, 0.415, 0.5788], ["Al", 0.1226, 0.97, 0.4778], ["O", 0.4171, 0.8802, 0.8632], ["O", 0.0584, 0.4582, 0.1942], ["Sc", 0.7093, 0.7303, 0.1582], ["Sc", 0.9627, 0.1202, 0.2947], ["Al", 0.4519, 0.8304, 0.1492], ["O", 0.5663, 0.9289, 0.6665], ["O", 0.0761, 0.6548, 0.6414], ["O", 0.7338, 0.3293, 0.0427], ["Sc", 0.3214, 0.0203, 0.9441], ["O", 0.258, 0.3408, 0.1841], ["Al", 0.13, 0.6023, 0.9078], ["O", 0.6672, 0.8702, 0.4575], ["O", 0.2127, 0.0953, 0.5232], ["Al", 0.247, 0.653, 0.1489], ["O", 0.7737, 0.8886, 0.209], ["O", 0.8189, 0.5454, 0.577], ["O", 0.8499, 0.1157, 0.1475], ["Sc", 0.3749, 0.1516, 0.4735], ["Al", 0.4744, 0.593, 0.3145], ["O", 0.6052, 0.6794, 0.6149], ["Al", 0.7466, 0.197, 0.4263], ["Al", 0.3644, 0.735, 0.9036], ["O", 0.1014, 0.2273, 0.7015], ["O", 0.417, 0.9575, 0.4928], ["O", 0.8233, 0.848, 0.643], ["O", 0.5264, 0.4036, 0.9514], ["Sc", 0.5143, 0.5589, 0.0511], ["O", 0.7508, 0.0131, 0.9557], ["O", 0.0307, 0.7125, 0.9491], ["Al", 0.7107, 0.951, 0.3336], ["Al", 0.3414, 0.8337, 0.4137], ["O", 0.0748, 0.9848, 0.3316], ["O", 0.6761, 0.6073, 0.0241], ["O", 0.0239, 0.539, 0.3953], ["O", 0.1217, 0.1205, 0.1505], ["Al", 0.5606, 0.2504, 0.9704], ["Al", 0.4822, 0.0833, 0.1981], ["O", 0.62, 0.4103, 0.7318], ["O", 0.3262, 0.8498, 0.2587], ["O", 0.3103, 0.0719, 0.7543], ["O", 0.0093, 0.0272, 0.5727], ["O", 0.3148, 0.5684, 0.2626], ["Sc", 0.4647, 0.4682, 0.7934], ["O", 0.0211, 0.411, 0.5834], ["O", 0.9347, 0.1841, 0.9221], ["Al", 0.3801, 0.2098, 0.7613], ["O", 0.2323, 0.5092, 0.5081], ["Sc", 0.0225, 0.3209, 0.8246], ["O", 0.205, 0.8397, 0.4925], ["O", 0.5706, 0.0067, 0.2945], ["Sc", 0.8769, 0.418, 0.473], ["O", 0.863, 0.3727, 0.7795], ["O", 0.4467, 0.5159, 0.6132], ["O", 0.9105, 0.2401, 0.4345], ["Sc", 0.0675, 0.2291, 0.5291], ["O", 0.4312, 0.1822, 0.9077], ["Al", 0.6579, 0.4281, 0.2994], ["O", 0.6317, 0.1207, 0.5058], ["O", 0.3305, 0.3568, 0.7296], ["Al", 0.2223, 0.2023, 0.242], ["O", 0.124, 0.2519, 0.3542], ["Al", 0.7268, 0.218, 0.1471], ["O", 0.5364, 0.7079, 0.2237], ["O", 0.4729, 0.1938, 0.6389], ["O", 0.6677, 0.217, 0.8549], ["O", 0.1174, 0.737, 0.1726], ["O", 0.2344, 0.6849, 0.8304], ["O", 0.581, 0.5128, 0.411], ["O", 0.4216, 0.9863, 0.0924], ["Al", 0.4576, 0.666, 0.5753], ["Al", 0.8029, 0.1283, 0.8618], ["Al", 0.971, 0.7503, 0.0898], ["Al", 0.9437, 0.5396, 0.2599], ["O", 0.2217, 0.8891, 0.0131], ["Al", 0.0634, 0.1589, 0.008], ["O", 0.1834, 0.8854, 0.737], ["O", 0.7952, 0.1037, 0.7057], ["Sc", 0.5993, 0.9196, 0.9114], ["O", 0.1486, 0.0722, 0.9126], ["O", 0.5435, 0.4776, 0.2044], ["O", 0.6693, 0.7915, 0.8209], ["Sc", 0.9215, 0.5401, 0.7225], ["Al", 0.0881, 0.546, 0.5352], ["O", 0.991, 0.915, 0.0795], ["O", 0.9743, 0.9753, 0.7981], ["Al", 0.7465, 0.6989, 0.9155], ["O", 0.3574, 0.1352, 0.2842], ["O", 0.8102, 0.4723, 0.3093]]}, "structure_after_r2scan": {"lattice_angstrom": [[10.895, 0.032, -0.128], [0.032, 11.385, -0.134], [-0.128, -0.134, 11.657]], "sites_fractional": [["O", 0.57, 0.1655, 0.1054], ["O", 0.4559, 0.6274, 0.8911], ["O", 0.897, 0.6667, 0.1851], ["O", 0.1218, 0.3068, 0.9863], ["O", 0.2108, 0.5495, 0.0376], ["O", 0.382, 0.7145, 0.0828], ["O", 0.5736, 0.8479, 0.063], ["Sc", 0.182, 0.9322, 0.1681], ["Sc", 0.6561, 0.2253, 0.6643], ["O", 0.8126, 0.5661, 0.8458], ["O", 0.6869, 0.2754, 0.29], ["O", 0.7165, 0.3256, 0.5222], ["O", 0.2895, 0.2956, 0.5072], ["O", 0.071, 0.4897, 0.8297], ["Al", 0.1973, 0.7362, 0.6978], ["O", 0.3491, 0.7472, 0.6498], ["Al", 0.5854, 0.9687, 0.5238], ["Al", 0.6763, 0.7888, 0.6792], ["Sc", 0.1183, 0.0519, 0.7134], ["Sc", 0.3844, 0.9193, 0.6887], ["O", 0.7968, 0.0746, 0.3496], ["Sc", 0.1953, 0.4476, 0.3282], ["Sc", 0.075, 0.8858, 0.9006], ["Al", 0.8791, 0.9621, 0.661], ["Sc", 0.7426, 0.3975, 0.8779], ["Sc", 0.6443, 0.4941, 0.5785], ["Al", 0.8387, 0.9667, 0.0791], ["O", 0.8222, 0.7927, 0.0171], ["O", 0.4241, 0.702, 0.4314], ["Al", 0.1636, 0.4111, 0.0883], ["Al", 0.3178, 0.4158, 0.5949], ["Al", 0.1121, 0.962, 0.4667], ["O", 0.426, 0.8865, 0.8627], ["O", 0.0589, 0.4634, 0.1909], ["Sc", 0.719, 0.733, 0.1583], ["Sc", 0.9673, 0.1298, 0.2911], ["Al", 0.4738, 0.8354, 0.1829], ["O", 0.5743, 0.9158, 0.6676], ["O", 0.0756, 0.651, 0.6445], ["O", 0.7183, 0.3206, 0.0401], ["Sc", 0.3214, 0.0288, 0.938], ["O", 0.2665, 0.3473, 0.1869], ["Al", 0.1315, 0.6015, 0.9128], ["O", 0.6745, 0.881, 0.4407], ["O", 0.2044, 0.0844, 0.5204], ["Al", 0.2517, 0.6592, 0.1528], ["O", 0.7837, 0.8954, 0.2029], ["O", 0.8197, 0.5374, 0.576], ["O", 0.8537, 0.1216, 0.1406], ["Sc", 0.3814, 0.144, 0.4874], ["Al", 0.4778, 0.5993, 0.3162], ["O", 0.601, 0.6698, 0.6155], ["Al", 0.7391, 0.1989, 0.4233], ["Al", 0.3561, 0.7548, 0.9295], ["O", 0.0978, 0.2212, 0.6939], ["O", 0.4199, 0.9548, 0.5004], ["O", 0.8228, 0.8241, 0.6515], ["O", 0.5228, 0.4034, 0.9441], ["Sc", 0.5118, 0.5556, 0.0468], ["O", 0.756, 0.0116, 0.9513], ["O", 0.0277, 0.7126, 0.9497], ["Al", 0.7019, 0.955, 0.3176], ["Al", 0.3407, 0.8356, 0.4149], ["O", 0.0785, 0.9923, 0.3212], ["O", 0.6793, 0.6102, 0.031], ["O", 0.027, 0.5435, 0.3906], ["O", 0.1163, 0.1318, 0.1509], ["Al", 0.5697, 0.2505, 0.9699], ["Al", 0.4657, 0.092, 0.1967], ["O", 0.6233, 0.4092, 0.7325], ["O", 0.3337, 0.8579, 0.2643], ["O", 0.3069, 0.0729, 0.749], ["O", 0.0009, 0.9943, 0.5711], ["O", 0.3122, 0.576, 0.2667], ["Sc", 0.4648, 0.4806, 0.798], ["O", 0.035, 0.4182, 0.5743], ["O", 0.9338, 0.1935, 0.9167], ["Al", 0.3784, 0.2127, 0.7643], ["O", 0.2419, 0.516, 0.4997], ["Sc", 0.0355, 0.3168, 0.8226], ["O", 0.1979, 0.8353, 0.4767], ["O", 0.5492, 0.9743, 0.2541], ["Sc", 0.8811, 0.414, 0.4689], ["O", 0.8718, 0.3639, 0.7626], ["O", 0.4417, 0.5114, 0.6185], ["O", 0.9157, 0.2371, 0.4384], ["Sc", 0.0999, 0.2432, 0.5213], ["O", 0.4352, 0.1805, 0.9045], ["Al", 0.652, 0.4305, 0.2974], ["O", 0.6143, 0.1193, 0.4938], ["O", 0.3266, 0.3621, 0.7418], ["Al", 0.2288, 0.2096, 0.2403], ["O", 0.1222, 0.2629, 0.3424], ["Al", 0.7225, 0.2175, 0.148], ["O", 0.5585, 0.7159, 0.2451], ["O", 0.4749, 0.1949, 0.6473], ["O", 0.6774, 0.2144, 0.8483], ["O", 0.1268, 0.7544, 0.1671], ["O", 0.2361, 0.6834, 0.8378], ["O", 0.5717, 0.5047, 0.412], ["O", 0.345, 0.0369, 0.1095], ["Al", 0.4475, 0.6582, 0.5716], ["Al", 0.8163, 0.109, 0.848], ["Al", 0.9789, 0.7582, 0.09], ["Al", 0.9416, 0.5437, 0.2587], ["O", 0.2384, 0.8696, 0.9878], ["Al", 0.0622, 0.1641, 0.0088], ["O", 0.1777, 0.8821, 0.7418], ["O", 0.782, 0.0879, 0.6939], ["Sc", 0.6084, 0.9066, 0.9164], ["O", 0.1432, 0.0675, 0.9154], ["O", 0.5408, 0.4887, 0.2035], ["O", 0.6709, 0.7708, 0.8299], ["Sc", 0.9268, 0.5323, 0.7186], ["Al", 0.0927, 0.5564, 0.5285], ["O", 0.0001, 0.9221, 0.0702], ["O", 0.9567, 0.9861, 0.7974], ["Al", 0.7575, 0.684, 0.9228], ["O", 0.3689, 0.1561, 0.3057], ["O", 0.8089, 0.4751, 0.3085]]}, "run_times": ["r²SCAN and HSE06 on the channel's crystal in our DFT code (4 atoms): 11 s on 16 vCPUs (Intel Xeon).", "melt and quench of the insulator on the channel with PET-MAD, 10 runs (302 atoms): 946 to 1,698 s each on 16 vCPUs (AMD EPYC, Intel Xeon).", "r²SCAN relaxation of the stack in our DFT code, 10 runs (392 atoms): 336 to 787 s each on 16 vCPUs (AMD EPYC, Intel Xeon).", "melt, quench and vibrations of the glass with PET-MAD, on its energy's gradient, 6 runs (120 atoms): 4,727 to 6,470 s each on 4 vCPUs (AMD EPYC).", "r²SCAN relaxation of the glass in our DFT code, 6 runs (120 atoms): 96 to 236 s each on 16 vCPUs (AMD EPYC, Intel Xeon).", "levels of the glass in our DFT code, once with HSE06 and twice with dielectric-dependent PBE0, 6 runs (120 atoms): 203 to 585 s each on 16 vCPUs (AMD EPYC, Intel Xeon)."]}